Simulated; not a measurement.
{"formula": "MgTiPd2Cu2Al2", "space_group": "P-4m2", "property": "optical response and colour of a metal", "method": {"name": "r²SCAN", "program": "dft", "known_error": "In our tests on 21 metals, its reflectance near 633 nm missed the measured one by 4 percentage points in the median, but by 19 to 28 in copper, TiN and AuAl₂, and in an earlier test by 38 in VN."}, "notes": ["The spectrum is that of independent particles, without local fields or spin–orbit coupling. The free electrons' damping isn't calculated, but taken as 0.1 eV. The transitions between bands are smeared by 0.1 eV, and their lifetimes, which would smooth peaks and dips, are left out.", "A reflectance is a flat surface's at normal incidence, and the colour is that of its mirror reflection in daylight. They and ε are means over polarisations. The film is free-standing and has that mean ε, and the sunlight is AM1.5G. The sphere is far smaller than the wavelength, and a value for a range is a mean over photon energy. The dip is the lowest clear local minimum from 390 to 750 nm, and its place is only rough.", "r²SCAN puts the filled d bands of Cu too high, so any transitions from them begin too low, in a true metal by some tenths of an eV.", "The lowest plasmon is taken as the first energy at which ε₁ rises through zero with an ε₂ under 2, or under 5 if that zero is sharp. The strongest peak of energy loss can lie far higher. Over 8 eV ε₁ often grazes zero, so the plasmon can be many eV wide, and another zero could have counted. Its energy hasn't been tested against measurement."], "values": {"unscreened_plasma_energy_of_free_electrons_eV": 4.44, "least_unscreened_plasma_energy_over_polarisations_eV": 4.11, "polarisation_of_plasmon_and_onset": "across c", "lowest_plasmon_eV": 15.05, "interband_onset_eV": null, "reflectance_percent": {"450 nm": 54, "550 nm": 48, "633 nm": 48, "650 nm": 48}, "permittivity_at_633_nm": {"ε1": 2.7, "ε2": 17}, "dip_in_reflectance": {"wavelength_nm": 560, "reflectance_percent": 48}, "interband_ε2": {"0.5 eV": 70, "0.75 eV": 38, "1 eV": 19, "1.25 eV": 21, "1.5 eV": 23, "2 eV": 17, "3 eV": 17, "5 eV": 9.1}, "colour_CIELAB": {"L*": 75, "a*": 1, "b*": -5, "C*": 5}, "sunlight_absorbed_by_an_opaque_piece_percent": 43, "daylight_through_a_10_nm_film_percent": 25, "width_of_hyperbolic_range_eV": 0.0, "absorption_of_a_small_sphere_in_water_um2_per_um3": {"400 to 700 nm": 13, "700 to 1350 nm": 6.6}, "mean_interband_ε2_from_800_to_2500_nm": 31}, "structure": {"cell": {"a": 4.37, "c": 6.029}, "sites": [["Mg", "1a", 0, 0, 0], ["Ti", "1c", 0.5, 0.5, 0.5], ["Pd", "2g", 0, 0.5, 0.2654], ["Cu", "2g", 0, 0.5, 0.7444], ["Al", "1b", 0.5, 0.5, 0], ["Al", "1d", 0, 0, 0.5]], "relaxed_in": "r²SCAN", "starting_structure": "a calculated one from the Open Quantum Materials Database"}, "ground_state": {"method": "r²SCAN", "program": "dft", "energy_above_hull_meV_per_atom": 56, "magnetic_order": "none"}, "notes_on_the_results": {"notes": ["The free electrons' plasma energy is 4.44 eV (4.6 across c and 4.1 along c). The plasmon is given for light polarised across c, where the crystal conducts best. That polarisation's ε₁ first rises through zero at 1.28 eV, but with an ε₂ of 18 that is too damped to count as a plasmon. The lowest zero that is sharp, or has little loss, is the plasmon at 15.05 eV.", "Up to 8 eV, the mean ε₂ of the transitions between bands has local peaks of 70 at 0.5 eV, 20 at 2.7 eV and 12 at 4.7 eV. For light polarised across c, the ε₂ of the transitions between bands is already over 1 at 0.3 eV, the lowest energy that is looked at, so no onset is given. A clear window, in which it stays under 1 just above the plasmon, is looked for only where the plasmon lies under 5 eV.", "At 633 nm, depending on the polarisation, it reflects 47% across c and 51% along c, a contrast of 4 points.", "The absorption of a small sphere of it in water has no strong, clear peak between 0.5 and 5 eV, but rises to 59 μm² per μm³ by 5 eV. The sphere's plasmon needs ε₁ near −3.5 and a small ε₂.", "From 3.55 eV to 4.58 eV, ε₁ is negative for one polarisation and positive for another, and that is the widest of several such stretches. But to count as hyperbolic it has to be larger in size than ε₂ in both, and no such range is 0.05 eV wide. Within that stretch it comes nearest at 3.65 eV, where ε is −1.4 + 10i across c and 1.1 + 7.7i along c."]}, "run_times": {"this_property": ["r²SCAN single point with independent-particle optics (8 atoms, 490 k-points, 245-point k-mesh for the optics, 103 bands, k·p interpolation between the k-points): 63 s on 4 vCPUs (AMD EPYC)."]}}